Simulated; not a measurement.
{"formula": "Dy3Ag4Sn4", "space_group": "Immm", "property": "Mössbauer parameters", "of": {"nucleus": "119Sn"}, "method": {"name": "r²SCAN", "program": "our DFT code", "known_error": "In our tests its isomer shifts missed 27 measured ones by 0.12 mm/s on average, and its splittings were typically a quarter off, and too large for tin(II)."}, "notes": ["The parameters are for atoms at rest. Velocities are for the γ ray of 23.87 keV. The splitting has the sign of eQVzz, for the excited level's tabulated quadrupole moment Q of −132 mb (Stone, IAEA, INDC(NDS)-0833, 2021). A site's number counts its element's sites in the structure's order.", "The isomer shift is against CaSnO₃ or SnO₂, from the density at the nucleus by a straight line that is fitted to the measured shifts of 27 sites. How well it ranks similar crystals hasn't been tested. Any hyperfine field from the 4f moments of Dy is left out.", "Spin–orbit coupling is left out, which can move the gradients at and beside Sn. In our tests it moved some heavy elements' by next to nothing, and Bi's in Bi₂Se₃ by over half.", "The remaining notes are on the crystal's structure and ground state.", "Dy is calculated as trivalent, with its 4f electrons held in the core, so their moment and levels are left out. Its PAW file is pslibrary's, regenerated with an added f projector that was set by agreement with VASP.", "r²SCAN puts grey tin, the reference for Sn, about 0.1 eV per atom too far below white tin, the metal (against the real difference in Mehl et al., arXiv:2010.07168). So a metal's formation energy can be about 0.1 eV too high for each Sn atom, as our fit to measured intermetallics also finds, with a wide scatter. That changes its energy above the hull only where elemental Sn is a competing phase.", "The ground state's values with spin–orbit coupling are our DFT code's without it, plus the changes that VASP finds in r²SCAN, since our DFT code can't add it with our PAW files that hold 4f electrons in the core."], "values": {"sites": {"Sn1": {"isomer_shift_mm_per_s": 1.75, "quadrupole_splitting_mm_per_s": -0.95, "Vzz_1e21_V_per_m2": 11.1, "asymmetry": 0.46, "Vzz_axis": "along b (towards a neighbouring Sn)"}, "Sn2": {"isomer_shift_mm_per_s": 1.67, "quadrupole_splitting_mm_per_s": -1.02, "Vzz_1e21_V_per_m2": 11.5, "asymmetry": 0.62, "Vzz_axis": "along b"}}, "mean_isomer_shift_mm_per_s": 1.71}, "structure": {"cell": {"a": 4.55, "b": 7.326, "c": 15.206}, "sites": [["Dy", "2a", 0, 0, 0], ["Dy", "4j", 0.5, 0, 0.3713], ["Ag", "8l", 0, 0.3019, 0.3284], ["Sn", "4h", 0, 0.1955, 0.5], ["Sn", "4i", 0, 0, 0.2144]], "relaxed_in": "r²SCAN", "starting_structure": "a calculated one from the Materials Project"}, "ground_state": {"method": "r²SCAN", "program": "our DFT code", "energy_above_hull_meV_per_atom": 9, "magnetic_order_without_4f_moments": "none"}, "notes_on_the_results": {"notes": ["By Löwdin's projections, Sn1's valence shell holds 1.38 s and 3.23 p electrons, of which the p orbital along the axis of Vzz holds 0.93 electrons, and the two across it 1.15 each on average; Sn2's valence shell holds 1.45 s and 3.44 p electrons, of which the p orbital along the axis of Vzz holds 1.07 electrons, and the two across it 1.18 each on average. These counts move charge from anions to cations, so they compare only between sites with like neighbours, and to about 0.03 electron. In our tests such counts followed large changes of a gradient, but not always those of about 10%. In a few test crystals an s electron was worth about +3.6 mm/s of shift, and a p electron −0.4."]}, "run_times": {"this_property": ["Our DFT code, r²SCAN single point with electric field gradients, 2 runs (11 atoms): 10 s (432 k-points) and 25 s (960 k-points) on 16 vCPUs (AMD EPYC).", "Our DFT code, r²SCAN single point (11 atoms, 432 k-points): 19 s on 16 vCPUs (AMD EPYC).", "Together these used 14 vCPU-minutes."]}}